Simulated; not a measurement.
{"formula": "CdFeTi(PO4)3", "space_group": "R3c", "property": "Bader charges", "method": {"name": "r²SCAN+U (U = 2.5 eV on Fe and 1.4 eV on Ti), with Bader's analysis of the density", "program": "our DFT code", "known_error": "In our tests on over 100 crystals, our DFT code's and VASP's mean charges of an element differed by 0.01 e in the median, and by about 0.3 e at most, in perchlorates, where our DFT code's match a calculation with all the electrons."}, "notes": ["Sites are numbered by element in the order of the structure's list, and are given only where an element's atoms differ by 0.05 e or more.", "A Bader charge is not an oxidation state: in a salt it's usually smaller, and in an alloy it also counts how the atoms share the space.", "Our own script averages the atoms' charges, and gives any maximum of the density on a bond between two like atoms of a non-metal or metalloid to those atoms.", "The remaining notes are on the crystal's structure and ground state.", "In our tests on oxides, the gap in r²SCAN with a U missed measured ones by 0.5 eV on average, and was about as often too wide as too narrow.", "r²SCAN+U can choose the wrong magnetic order, or give one to a crystal that really has none."], "values": {"mean_charges_e": {"Cd": 1.47, "Fe": 2.09, "Ti": 2.5, "P": 3.9, "O": -1.48}, "charges_of_unlike_sites_e": {"O1": -1.51, "O2": -1.48, "O3": -1.44, "O4": -1.5}, "mean_basin_volumes_Å3": {"Cd": 16.2, "Fe": 7.3, "Ti": 6.9, "P": 2.8, "O": 15.5}}, "structure": {"cell": {"a": 8.582, "c": 21.446}, "sites": [["Cd", "6a", 0, 0, 0.001], ["Fe", "6a", 0, 0, 0.1456], ["Ti", "6a", 0, 0, 0.3524], ["P", "18b", -0.0013, 0.2911, 0.2481], ["O", "18b", 0.0025, 0.1963, 0.1895], ["O", "18b", 0.0262, 0.1863, 0.9174], ["O", "18b", 0.1494, 0.4744, 0.9739], ["O", "18b", 0.1646, 0.4795, 0.248]], "relaxed_in": "r²SCAN+U (U = 2.5 eV on Fe and 1.4 eV on Ti)", "starting_structure": "a calculated one from the Materials Project"}, "ground_state": {"method": "r²SCAN+U", "program": "our DFT code", "energy_above_hull_meV_per_atom": 0, "magnetic_order": "antiferromagnetic"}, "run_times": {"this_property": ["Our DFT code, r²SCAN+U single point with Bader charges (36 atoms, 108 k-points, spin-polarised): 47 s on 16 vCPUs (AMD EPYC)."]}}